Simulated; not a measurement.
{"formula": "Sr2ZnP2", "space_group": "Cmc2_1", "property": "band gap under pressure", "method": {"name": "r²SCAN+rVV10, from cells of slightly less and more volume with the shape and atoms relaxed, at 0 K", "program": "dft", "known_error": "In our tests of r²SCAN on nine mostly stiff crystals without moments, the gap's dE/d ln V was on average 1.0 eV from the measured one and its dE/dP 7 meV per GPa, though a soft crystal's error per GPa can be many times that."}, "notes": ["The remaining notes are on the crystal's structure and ground state.", "The gap in r²SCAN+rVV10 is typically 20 to 30% too narrow, by our tests."], "structure": {"cell": {"a": 4.197, "b": 16.093, "c": 7.395}, "sites": [["Sr", "4a", 0, 0.0348, 0], ["Sr", "4a", 0, 0.2064, 0.3281], ["Zn", "4a", 0, 0.4054, 0.1412], ["P", "4a", 0, 0.165, 0.7215], ["P", "4a", 0, 0.4385, 0.7982]], "relaxed_in": "r²SCAN+rVV10", "starting_structure": "a calculated one from the Alexandria database"}, "values": {"gap_slope_with_pressure_meV_per_GPa": null, "gap_slope_with_log_volume_eV": null, "least_direct_gap_slope_with_log_volume_eV": -2.44, "hydrostatic_bulk_modulus_GPa": 51.4}, "ground_state": {"method": "r²SCAN+rVV10", "program": "dft", "energy_above_hull_meV_per_atom": 0, "band_gap_eV": 1.14, "magnetic_order": "none"}, "notes_on_the_results": {"notes": ["With 2% less and more volume (steps of 0.02 in ln V), and the shape and atoms relaxed, the pressure changes by +1.08 and −0.97 GPa, which is a bulk modulus of 51.4 GPa. Each 1% of volume changes a by 0.21%, b by 0.42% and c by 0.37%.", "The r²SCAN+rVV10 gap changes by −17 meV when squeezed and by −8 meV when stretched. Those make no single slope, as the bottom of the conduction bands moves to another k-point when stretched. The squeezed side alone gives a dE/d ln V of 0.87 eV and the stretched side −0.40, and neither counts as a result.", "The least direct gap changes by +48 meV when squeezed and by −50 meV when stretched, so its dE/d ln V is −2.44 eV and its dE/dP is 47.4 meV per GPa."]}, "run_times": {"this_property": ["r²SCAN+rVV10 relaxation in a fixed cell, 8 runs (10 atoms, 160 k-points): from 11 s (2 steps) to 22 s (4 steps) on 16 vCPUs (AMD EPYC), summing to 2.4 min.", "r²SCAN+rVV10 single point with band energies, 3 runs (10 atoms, bands at 26 k-points): from 15 s (48 k-points) to 16 s (40 k-points) on 4 vCPUs (AMD EPYC), summing to 47 s.", "Together these used 42 vCPU-minutes."]}}